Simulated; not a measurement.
{"formula": "V4Cr3Ni", "space_group": "Pmmm", "property": "magnetic moments under pressure", "method": {"name": "r²SCAN, from cells of slightly less and more volume with the shape and atoms relaxed, at 0 K", "program": "dft", "known_error": "In our tests of r²SCAN on three strongly magnetic metals, the net moment's fall with pressure was within 12% of the measured one in two of them, but three times too small in YFe₂, and in 29 crystals whose d ln m/d ln V was 1 or more, another meta-GGA found no magnetic order in half, and typically differed by a factor of two in the rest."}, "notes": ["r²SCAN can give V, Cr or Mn moments that are too large, or that the real metal lacks, and may then make it far too soft. In one test, on ten metals in which a third or more of the atoms were of those elements and had at least 1 μB, three bulk moduli were 24 to 43% below the measured ones, and the rest within 18%.", "The remaining notes are on the crystal's structure and ground state.", "r²SCAN puts the magnetic metals Cr, Fe and Co too low in energy beside many of their compounds, so one that has been made can seem unstable, most of all where that element is among its competing phases.", "r²SCAN can give a metal moments that are too large, or that the real one lacks, and can choose the wrong order."], "values": {"log_moment_slope_with_log_volume": 3.61, "hydrostatic_bulk_modulus_GPa": 146}, "structure": {"cell": {"a": 2.966, "b": 4.121, "c": 8.246}, "sites": [["V", "1a", 0, 0, 0], ["V", "1c", 0, 0, 0.5], ["V", "2r", 0, 0.5, 0.2511], ["Cr", "1f", 0.5, 0.5, 0], ["Cr", "2s", 0.5, 0, 0.2545], ["Ni", "1h", 0.5, 0.5, 0.5]], "relaxed_in": "r²SCAN", "starting_structure": "a calculated one from the Alexandria database"}, "ground_state": {"method": "r²SCAN", "program": "dft", "energy_above_hull_meV_per_atom": 44, "magnetic_order": "ferrimagnetic"}, "notes_on_the_results": {"notes": ["With 2% less and more volume (steps of 0.02 in ln V), and the shape and atoms relaxed, in the same magnetic order, the pressure changes by +3.05 and −2.78 GPa, which is a bulk modulus of 146 GPa. Each 1% of volume changes a by 0.32%, b by 0.31% and c by 0.37%.", "The integral of the spin density's size, which is 1.37 μB per atom, changes by −7.46% when squeezed and by +6.97% when stretched, so d ln m/d ln V is 3.61. The net moment changes by −0.009 and +0.002 μB per formula unit."]}, "run_times": {"this_property": ["r²SCAN relaxation in a fixed cell, 6 runs (8 atoms, 840 k-points, spin-polarised): from 11 s (1 step) to 38 s (4 steps) on 16 vCPUs, summing to 2.2 min."]}}